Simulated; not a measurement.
{"formula": "Li2AuSn2", "space_group": "I4_1/amd", "property": "orbital make-up of the electronic states", "method": {"name": "r²SCAN, with Löwdin's projections of the states", "program": "our DFT code", "known_error": "In our tests on 61 crystals, our DFT code and VASP agreed within 0.05 eV on a centre and 1 point on a share nine times in ten, but another choice of orbitals often changes a share by 10 to 60% of itself, and typically moves a centre by 0.1 eV, or by 0.3 for an early metal's d and 0.7 for a metal's p."}, "notes": ["Our DFT code projects the states on free atoms' orbitals, made orthogonal by Löwdin's method, and our own script averages over energy, so counts and shares are approximate.", "A shell's centre is the mean energy of the middle 80% of its filled states, over all its element's atoms, and its marks are the means around their 10% and 90% points. Its count includes its share of the bonds, so a formally empty shell has one too.", "Energies are from the Fermi level, and states are counted down to −12 eV, or −17 for Sn 5s and Sn 5p. A shell may have gaps between its marks, so its centre is a mean and needn't be a level. Weight in a distant band can pull a mark far out, and the centre too.", "Densities of states are of both spins, and are converged to about 5%, except beside narrow peaks and in dips. Those at the Fermi level are averaged over about 0.1 eV, so beside a steep edge they take in its tail.", "The rest of the states lies in shells that aren't named, such as most elements' outer s, or in no orbital, as between the atoms. Most metals' empty p shells aren't projected on, so their neighbours' counts and shares take in part of that weight.", "These states are calculated without spin–orbit coupling, which would split Au 5d and Sn 5p."], "structure": {"origin_choice": 2, "cell": {"a": 4.582, "c": 19.755}, "sites": [["Li", "8e", 0, 0.25, 0.0511], ["Au", "4a", 0, 0.75, 0.125], ["Sn", "8e", 0, 0.25, 0.202]], "relaxed_in": "r²SCAN", "starting_structure": "a calculated one from the Materials Project"}, "values": {"filled_shells": {"Au 5d": {"electrons_per_atom": 9.7, "centre_eV": -4.95, "lower_mark_eV": -5.7, "upper_mark_eV": -3.8}, "Sn 5s": {"electrons_per_atom": 1.5, "centre_eV": -7.28, "lower_mark_eV": -9.4, "upper_mark_eV": -2.4}, "Sn 5p": {"electrons_per_atom": 3.1, "centre_eV": -2.66, "lower_mark_eV": -6.1, "upper_mark_eV": -0.5}}, "states_at_the_fermi_level_per_eV_per_atom": 0.27, "mean_states_per_eV_per_atom_in_ranges_from_the_fermi_level": {"−1.5 to 0 eV": 0.35, "−0.3 to 0 eV": 0.3, "0 to 0.3 eV": 0.21, "0 to 1.5 eV": 0.15}, "shares_at_the_fermi_level_percent": {"Sn 5p": 73, "Au 5d": 7, "Sn 5s": 6, "the rest": 14}, "states_at_the_fermi_level_per_eV_per_atom_of_its_element": {"Au 5d": 0.095, "Sn 5s": 0.04, "Sn 5p": 0.49}}, "ground_state": {"method": "r²SCAN", "program": "our DFT code", "energy_above_hull_meV_per_atom": 0, "magnetic_order": "none"}, "notes_on_the_results": {"notes": ["Within 1.5 eV of the Fermi level the density of states, per eV and atom and averaged over about 0.1 eV, is highest (0.43) at −1.40 eV. It stays above half of that from −2.78 to +0.13 eV, which reaches beyond those 1.5 eV. Within 1.5 eV of the Fermi level it is lowest (0.10) at +1.00 eV."]}, "run_times": {"this_property": ["Our DFT code, r²SCAN single point with density of states (10 atoms, 8×8×8 k-mesh, 15×15×15 k-mesh for the density of states): 31 s on 16 vCPUs (Intel Xeon)."]}}